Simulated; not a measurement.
{"formula": "Na2PdBr5", "space_group": "Cmcm", "property": "relaxed structure and formation energy", "method": {"name": "r²SCAN+rVV10", "program": "dft"}, "notes": ["A learned potential took the relaxation's first steps, and DFT finished it. No distortion of lower symmetry was looked for, except any that an order of spins or orbitals brings, so the crystal may be unstable against one.", "The hull is built from a list of measured and predicted phases of these elements, in the same method. Most of those were relaxed by a learned potential and then loosely by DFT, which in a few left the potential's cell as it was.", "In our tests the cohesive energies of 22 transition metals missed by 0.4 eV per atom on average, and a compound carries its elements' errors in proportion.", "The states at the Fermi level are averaged over about 0.1 eV.", "A label such as Br1 counts that element's sites, in the structure's order.", "The formation energy is relative to bcc Na, fcc Pd (ferromagnetic in r²SCAN+rVV10, unlike the real metal; the moments lower that metal by about 10 meV per Pd atom) and solid Br₂.", "Our list of phases has no other structure of this formula, so none was compared."], "caution": "Some of these results are doubtful; see the notes after them.", "structure": {"cell": {"a": 5.556, "b": 13.127, "c": 12.703}, "sites": [["Na", "8f", 0, 0.1717, 0.0753], ["Pd", "4c", 0, 0.8128, 0.25], ["Br", "4c", 0, 0.3136, 0.25], ["Br", "8f", 0, 0.0541, 0.6152], ["Br", "8f", 0, 0.3214, 0.6098]], "relaxed_in": "r²SCAN+rVV10", "before_relaxation": {"source": "a calculated one from the Alexandria database", "space_group": "Cmcm", "cell": {"a": 5.653, "b": 13.847, "c": 12.907}, "sites": [["Na", "8f", 0, 0.1673, 0.0776], ["Pd", "4c", 0, 0.818, 0.25], ["Br", "4c", 0, 0.312, 0.25], ["Br", "8f", 0, 0.0543, 0.6151], ["Br", "8f", 0, 0.3097, 0.6109]]}}, "values": {"formation_energy_eV_per_atom": -1.025, "energy_above_hull_meV_per_atom": 51, "cohesive_energy_eV_per_atom": 2.79, "band_gap_eV": 0.0, "states_at_fermi_level_per_eV_per_atom": 0.08, "unenhanced_sommerfeld_coefficient_mJ_per_K2_per_mol_of_atoms": 0.2, "density_g_per_cm3": 3.96, "volume_Å3_per_atom": 28.95, "magnetic_order": "none", "dimensions_of_bonding": 3, "is_polar": false, "nearest_neighbours_Å": {"Pd–Br": 2.45, "Na–Br": 2.81}, "neighbours": {"Na": "6 Br at 2.81 to 3.06 Å", "Pd": "6 Br (2 at 2.45, 2 at 2.51 and 2 at 2.78 Å)", "Br1": "2 Pd at 2.78 Å and 2 Na at 2.90 Å", "Br2": "1 Pd at 2.45 Å and 2 Na at 2.87 and 3.01 Å", "Br3": "1 Pd at 2.51 Å and 3 Na (2 at 2.81 and 1 at 3.06 Å)"}, "shortest_distances_of_other_pairs_Å": {"Na–Na": 3.95}, "lowest_mixture_of_other_formulas": [{"formula": "NaBr", "space_group": "Fm-3m", "share_of_atoms": 0.375, "formation_energy_eV_per_atom": -1.8, "structure_is_from": "the Materials Project"}, {"formula": "Pd3Br8", "space_group": "P4_32_12", "share_of_atoms": 0.344, "formation_energy_eV_per_atom": -0.371, "structure_is_by_analogy": true}, {"formula": "Na2PdBr6", "space_group": "P2_1/c", "share_of_atoms": 0.281, "formation_energy_eV_per_atom": -0.973, "structure_is_from": "OQMD"}], "energy_above_that_mixture_meV_per_atom": 51}, "notes_on_the_results": {"notes": ["Through its 6 Br, Na shares edges with 3 Na and 3 Pd, and corners with 3 Na (Na–Br–Na 100 to 162°) and 1 Pd. Through its 6 Br, Pd shares edges with 6 Na, and corners with 2 Na and 2 Pd (Pd–Br–Pd 180°).", "No lower state came from starting with parallel or opposed spins.", "Its electrons could fill whole bands, but these overlap the next by at least 1.69 eV.", "In our runs, under 1% of the halogen-rich crystals that began from a measured structure were metals without moments. So the real crystal may distort, split its valences or take moments, and have a gap, though HSE06 seldom opened one in such a metal's own structure."], "on_the_method": {"known_error": "On compounds with a large volume per atom in our tests, it missed measured formation enthalpies by 0.06 eV per atom and volumes by 1.7% on average. Its competing phases and elements may have used any of our builds. Put on one zero, their energies agreed within 0.13 meV per atom in nine of ten, but about one magnetic run in fifty ended in another state."}}, "run_times": {"relaxation_and_ground_state": ["The learned potential PET-MAD, first guess at the structure, which DFT may not use (16 atoms): 11 s on 4 vCPUs (Intel Xeon).", "r²SCAN+rVV10 single point, 2 runs (16 atoms): 14 s (48 k-points, light settings) and 41 s (24 k-points, spin-polarised) on 4 vCPUs (Intel Xeon).", "r²SCAN+rVV10 single point, 9 runs: from 4 s (16 atoms, 108 k-points, light settings) to 35 s (16 atoms, 48 k-points, spin-polarised, light settings) on 16 vCPUs, summing to 2.3 min.", "r²SCAN+rVV10 relaxation (16 atoms, 80 k-points, 6 steps): 15 s on 16 vCPUs (Intel Xeon).", "r²SCAN+rVV10 single point with band energies (16 atoms, 120 k-points, bands at 108 k-points): 22 s on 16 vCPUs (Intel Xeon).", "Together these used 52 vCPU-minutes."]}}